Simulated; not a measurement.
{"property": "core-level binding energies and their shifts (XPS)", "surface": "bare Ta(110)", "species": "H2O2 (hydrogen peroxide), after a reaction on the surface. It is split into 2 × OH (bonded to the surface's Ta). Within the adsorbate 1 O–O bond opened.", "structure_from": "r²SCAN+rVV10 in our DFT code relaxed it, after a search with a learned potential. That search was for the whole adsorbate and met this product on the way, so other products may lie lower, and the barrier to it wasn't calculated. In that functional it lies at -8.30 eV from the clean slab and the free adsorbate.", "series": ["Core levels of the products of the adsorption of oxidants on bare Ta(110), changing the oxidant", "Core levels of the products of the adsorption of H2O2 on the close-packed faces of bare metals, changing the metal"], "slab": "The slab was cut from the bulk crystal, with 4 atomic layers. The lowest 2 are held at the bulk's places. Here its cell has 64 Ta, 2 O and 2 H in all, on 1.23 nm², which makes 0.81 of the added species per nm².", "definition": "A binding energy is the energy that takes one electron out of that atom's core shell, with the other electrons relaxed and the nuclei held, as in the main line of an X-ray photoelectron spectrum (XPS). It counts from the Fermi level. For a shift from a gas, the clean face's work function is added. A shift is this line less the other, so that a positive one is a higher binding energy. Its initial-state part is the change in the depth of the shell's Kohn–Sham level without a hole, and its final-state part is the rest, which is negative where the hole is better screened. Satellites, multiplets and vibrations are left out.", "method": "Plane-wave PAW DFT in VASP 6.6.1, in r²SCAN, RPBE and PBEsol, all on that one structure, with a cutoff of 450 eV, real-space projectors, Gaussian smearing of 0.15 eV, a shifted 3×3 mesh, and the Coulomb kernel cut off across the vacuum. The PAW files are Ta_pv, O and H. Each energy is the difference of two self-consistent total energies, with and without the hole (ΔSCF). The hole is spherical and has no spin, and the rest of the core is frozen. The runs have no spin. The electron goes to the Fermi level. Our own classical correction, for a charge and its mirror image with the calculated dipole, takes out the repulsion of the hole's periodic images. Charges are Bader's, from critic2, and count the hole's own. They're only a rough guide to a shift, since a hole makes its atom's basin swell, and the border between two atoms of one element moves easily. So a species' gain of Bader electrons overstates what the hole draws from the slab, most of all where its atom is bonded to the surface. A bond here is a distance within about 0.4 Å of the sum of two covalent radii.", "scale": "The calculation gives only differences, so each functional is made to match one measured line of each element, which no shift depends on: O 1s at 539.9 eV in H2O gas (as given by Ozaki et al., 2016); Ta 4f7/2 at 21.6 eV from the Fermi level in tantalum (as given by the X-Ray Data Booklet).", "known_errors": "Our lab check was on faces of metals, clean and with atoms or small molecules. r²SCAN missed 19 measured shifts of the substrate's own top atoms by 0.07 eV on average, or 20% of their mean size (RPBE by 0.06 eV and PBEsol by 0.06 eV), and by 0.1 at most, and had the right sign in 15 of the 15 of 0.2 eV or more. It missed 34 binding energies by 0.20 eV on average, or 0.05% (RPBE by 0.26 eV and PBEsol by 0.27 eV), and by 0.7 at most. In a change of those from one species or surface to another it missed by 0.29 eV, or 23% of the changes' mean size. That met our own marks. On the molecules by which we chose the PAW files, r²SCAN's shifts differed on average from those of all-electron PySCF, whose whole core relaxes, by 0.03 eV for O (2%; 8 molecules; 0.05 eV in the final-state part alone) and 0.19 eV for Ta (6%; 3 molecules; 0.07 eV in the final-state part alone). In tests on Al, Cu or Ru, a line moved by 0.02 eV on average and 0.07 at most with the holes twice as far apart, at the same coverage (6 holes, in PBEsol); by 0.01 eV on average and 0.02 at most with a finer k-mesh (6 holes, in PBEsol); by 0.04 eV on average and 0.14 at most with a cutoff of 600 eV and exact projectors (6 holes, in r²SCAN). At the top of a tall species the holes' distance moved one by 0.11 eV. No thicker slab of a metal was tested. No shift of a surface species from a free molecule was checked against measurements, and such a one also has the error of the face's vacuum level. The lines are for this coverage, and include the field of the species in the other cells. In three PBEsol tests outside metals, a quarter of the coverage moved a line by 0.14 to 0.37 eV, or 14 to 27% of the species' change to the vacuum level. A line also depends on its structure: bonds 0.02 Å shorter moved one molecule's Hf 4f by 0.22 eV.", "substrate": {"about": "Its own lines are of a hole in a supercell of 64 atoms of the bulk crystal, at the slab's calculated lattice. The scales' crystals have lattices of their own, so even a pure metal's line can differ a little from the one that sets its scale.", "binding_energy_eV": {"Ta 4f7/2": {"r²SCAN": 21.57, "RPBE": 21.57, "PBEsol": 21.57}}, "clean_face's_work_function_eV": {"r²SCAN": 4.89, "RPBE": 4.66, "PBEsol": 4.88}, "work_function_with_the_species_in_r²SCAN_eV": 4.14}, "lines": [{"line": "O 1s", "atom": "O1", "which_is": "O in OH, bonded to H, and to 3 Ta of the surface", "atoms_like_it_with_itself": 2, "bond_lengths_ang": {"H": [0.96], "surface Ta": [2.18, 2.22, 2.23]}, "height_over_the_clean_face's_outermost_heavy_atom_ang": 1.4, "binding_energy_eV": {"r²SCAN": 532.82, "RPBE": 532.77, "PBEsol": 532.9}, "shifts": [{"from": "free H2O2's O bonded to H and O", "eV": {"r²SCAN": -3.17, "RPBE": -3.42, "PBEsol": -3.19}, "initial-state_part_in_r²SCAN_eV": 0.96, "final-state_part_in_r²SCAN_eV": -4.13}], "in_r²SCAN": {"bader_charge_without_and_with_the_hole_e": [-1.39, -0.98], "species'_gain_of_bader_electrons_with_the_hole": 0.44, "range_of_the_like_atoms'_initial-state_shifts_from_this_one_eV": [0.0, 0.05], "correction_for_the_hole's_images_already_included_eV": 0.0}}, {"line": "Ta 4f7/2", "atom": "Ta2", "which_is": "surface Ta bonded to 10 Ta, and to 2 O of the species", "atoms_like_it_with_itself": 1, "bond_lengths_ang": {"Ta": "2.81 to 3.33", "species O": [2.22, 2.25]}, "height_over_the_clean_face's_outermost_heavy_atom_ang": 0.1, "binding_energy_eV": {"r²SCAN": 22.37, "RPBE": 22.33, "PBEsol": 22.33}, "shifts": [{"from": "the substrate's own line", "eV": {"r²SCAN": 0.81, "RPBE": 0.76, "PBEsol": 0.76}, "initial-state_part_in_r²SCAN_eV": 0.91, "final-state_part_in_r²SCAN_eV": -0.1}], "in_r²SCAN": {"bader_charge_without_and_with_the_hole_e": [0.4, -0.28], "correction_for_the_hole's_images_already_included_eV": 0.0}}, {"line": "Ta 4f7/2", "atom": "Ta3", "which_is": "surface Ta bonded to 10 Ta, and to O of the species", "atoms_like_it_with_itself": 4, "bond_lengths_ang": {"Ta": "2.80 to 3.35", "species O": [2.24]}, "height_over_the_clean_face's_outermost_heavy_atom_ang": 0.1, "binding_energy_eV": {"r²SCAN": 22.17, "RPBE": 22.13, "PBEsol": 22.14}, "shifts": [{"from": "the substrate's own line", "eV": {"r²SCAN": 0.6, "RPBE": 0.57, "PBEsol": 0.57}, "initial-state_part_in_r²SCAN_eV": 0.71, "final-state_part_in_r²SCAN_eV": -0.11}], "in_r²SCAN": {"bader_charge_without_and_with_the_hole_e": [0.1, -0.58], "range_of_the_like_atoms'_initial-state_shifts_from_this_one_eV": [-0.11, 0.07], "correction_for_the_hole's_images_already_included_eV": 0.0}}], "agreement_of_the_functionals": {"shifts_whose_sign_they_agree_on": 3, "shifts_whose_sign_they_disagree_on": 0, "their_mean_span": "0.11 eV, or 7% of the shifts' mean size"}, "clean_face's_top_atoms'_binding_energies_in_r²SCAN_eV": ["Ta bonded to 10 Ta, 0.0 Å deep: 21.91", "Ta bonded to 14 Ta, 2.2 Å deep: 21.58"], "structure": {"about": "In Å, with z along the outward normal. The atoms with lines are numbered, and the rest of the species and the slab's nearest atoms follow.", "cell_ang": [[11.41, 0.0, 0.0], [-3.803, 10.757, 0.0], [0.0, 0.0, 20.0]], "atoms": ["O1 0.00 0.00 0.00", "Ta2 -1.47 -1.06 -1.29", "Ta3 -4.36 -0.99 -1.31", "O -2.91 0.10 -0.01", "H -2.97 0.11 0.95", "H 0.10 -0.03 0.96", "Ta 0.40 1.71 -1.30", "Ta -2.51 1.80 -1.34", "Ta 1.42 -1.07 -1.34", "Ta -3.42 0.37 -3.57", "Ta -0.53 -3.70 -1.36", "Ta -0.57 0.36 -3.55", "Ta -5.32 -2.32 -3.60", "Ta -2.46 -2.33 -3.61", "Ta -7.18 -0.99 -1.34", "Ta -3.40 -3.64 -1.38", "Ta -5.40 1.77 -1.38", "Ta 0.40 -2.34 -3.59", "Ta -6.27 0.37 -3.60", "Ta -6.25 -3.67 -1.36"]}, "run_times": ["the ground state of a slab in VASP, in PBEsol and then RPBE and then r²SCAN (68 atoms): 1,556 s on 16 vCPUs (AMD EPYC).", "a core hole of a slab in VASP, in PBEsol and then RPBE and then r²SCAN, 3 runs (68 atoms): 1,477 to 2,667 s each on 16 vCPUs (AMD EPYC)."]}